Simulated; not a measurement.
{"formula": "Zn4P6ON12", "space_group": "I-43m", "property": "point defect", "of": {"defect": "N on O's site"}, "method": {"name": "r²SCAN supercell at one k-point, searched from several starting structures in PBEsol, relaxed in VASP, given its energies by single points in our DFT code, corrected for its size, and set against HSE06's band edges", "program": "VASP 6.6.1 for the supercells' structures, with our DFT code for their energies, our DFT code for the band edges and the permittivity, and pydefect 0.10.1 for the correction", "known_error": "This sort of defect wasn't checked systematically, but donors' levels deeper than 0.1 eV were 0.4 eV from measured ones on average, and anion vacancies' 0.6 eV, and localised holes were up to 0.8 eV too deep; formation energies were 0.5 eV off for Schottky and Frenkel pairs, nearly all in halides, and a like calculation of neutral oxygen vacancies was 0.8 eV off. All those tests but the oxygen vacancies' had VASP's energies for the supercells, and not our DFT code's. The cells weren't relaxed again in our DFT code, which would usually change the energies only slightly. A capture's relaxation and emission peak are more sensitive to that."}, "notes": ["Charges from +1 to −1 were calculated, in a supercell of 92 atoms whose images lie 11.3 Å apart. There, at one mean-value k-point, away from Γ, VASP relaxed eight defect structures with PBEsol, and then, with r²SCAN, the best at each charge that the defect held. A relaxation stops, often at its first step in the second functional, once it is predicted to gain under 4 meV more in the first or 8 meV in the second, and that gain is counted. One that runs out of steps may have up to 50 meV left. The size correction (after Kumagai and Oba) uses a static permittivity of 8.6.", "The remaining notes are on the crystal's structure and ground state.", "The gap in r²SCAN is typically 20 to 30% too narrow, by our tests."], "caution": "Some of these results are doubtful; see the notes after them.", "structure": {"cell": {"a": 8.023}, "sites": [["Zn", "8c", 0.1483, 0.1483, 0.1483], ["P", "12d", 0.25, 0.5, 0], ["O", "2a", 0, 0, 0], ["N", "24g", 0.1374, 0.1374, 0.4015]], "relaxed_in": "r²SCAN", "starting_structure": "a calculated one from the Materials Project"}, "values": {"host_band_gap_eV": 4.64, "stable_charges": [0, -1], "further_charges_may_be_stable": true, "transition_levels": [{"charges": "0/-1", "above_valence_band_eV": 0.98, "below_conduction_band_eV": 3.65, "kind": "hole localised at the defect"}], "formation_energy_with_fermi_level_at_valence_band_top_eV": {"0": 1.96, "-1": 2.94}, "formation_energy_with_fermi_level_in_mid_gap_eV": 0.63, "growth_for_these_energies": {"chemical_potentials_from_elements_at_0_K_eV": {"N": -0.78, "O": -3.27}, "in_equilibrium_with": ["solid Zn₂PN₃ from the Materials Project", "solid Zn₃(PO₄)₂ from the Materials Project", "solid ZnP₂ from the Materials Project"]}, "unpaired_electrons": {"0": 1, "-1": 0}, "capture_of_a_carrier": {"charge_before": 0, "captures": "electron", "zero_phonon_line_eV": 3.65, "relaxation_energy_eV": 0.79, "mean_phonon_energy_meV": 51, "huang_rhys_factor": 15.4, "classical_barrier_to_nonradiative_capture_eV": 2.6, "emission_peak_if_radiative_eV": 2.86, "emission_width_at_300_K_eV": 0.54}}, "ground_state": {"method": "r²SCAN", "program": "our DFT code", "energy_above_hull_meV_per_atom": 0, "magnetic_order": "none"}, "notes_on_the_results": {"notes": ["Aligned by the mean electrostatic potential, HSE06's valence-band top lies 0.68 eV below r²SCAN's, and its conduction-band bottom 0.44 eV above r²SCAN's, whose gap is 3.53 eV with the supercell's settings. Unless it is said below, a deep level stays put while those edges move, so its depth changes by that edge's shift.", "The formation energies and levels are from single points in our DFT code with r²SCAN, at the same k-point, on the structures that VASP relaxed: the perfect cell's and the defect's at charges of +1, 0 and −1, and also as the trapped hole distorts it. The elements' energies are our DFT code's too, as the chemical potentials are. The structures, the spins, the orbitals that decide which states count and the relaxation that follows a capture are VASP's. So are r²SCAN's own gap and band edges above, and the energy by which the perfect crystal traps a carrier, which therefore compares only roughly with the energies here.", "At the level (0/−1) the hole is localised on a single N (one with 4 Zn neighbours). Its energy is taken from the orbital that it empties, in the distorted cell with that orbital filled, since r²SCAN would spread it out, and moves with the valence-band top from r²SCAN to HSE06. It isn't known whether the defect can turn positive, since no starting structure put a second hole into the first one's distortion.", "At a charge of −1, it has 4 Zn at 1.95 Å, where O had 4 Zn at 2.06 Å. At a charge of 0 the defect has the localised hole. 48% of its orbital is on one N, with 28% in all on three Zn nearby. The N's 4 bonds to Zn, of 1.95 Å, lengthen by between 0.04 and 0.30 Å.", "By these energies the crystal can't form from N₂ and O₂ at 1000 K and 1 bar (−1.03 eV for N and −1.10 eV for O), so the growth that needs the least of those gases is taken, whether or not it is the best.", "At a charge of 0 the defect can capture an electron from the conduction-band bottom, which frees 3.65 eV. The atoms then move, by 2.0 amu^½ Å in mass-weighted distance, and give 0.79 eV to phonons, so the emission peaks at 2.86 eV. Of that relaxation, 0.24 eV is the correction for the cell's size, mostly for the ions' polarisation beyond it. The motion and its forces are only those within the cell. By the forces that set off that motion, the phonons' mean energy is 51 meV, and so the Huang–Rhys factor is 15. That makes the band 0.47 eV wide at half its height in the cold, and 0.54 eV at 300 K. The two states' parabolas cross 2.6 eV up, which is the classical barrier to capture without light. Any error in HSE06's gap passes into these energies. Stiff modes rule the phonons' mean energy, so the Huang–Rhys factor is a lower bound. In our tests in GaN, this method's emission peaks were 0.15 to 0.9 eV too low.", "At a charge of +1 at least one starting structure didn't settle, or rearranged the whole cell, and is left out.", "By this method a hole also traps itself in the perfect crystal, by perhaps 0.27 eV, so no more than the rest of its depth binds it to the defect.", "With the Fermi level at the valence-band top, the formation energy is 2.99 eV at a charge of +1. By these runs that charge is never stable, and in a larger cell the defect may not keep it.", "With the Fermi level less than 1.69 eV below the conduction-band bottom its energy is below zero, so it would form until it had pushed the Fermi level back.", "Only the nearest neighbours are listed, so longer bonds may be left out. HSE06 often makes so wide a gap too narrow, by a few tenths of an eV or, in the widest, by over 2 eV, so levels may lie further from one edge or both than is given, and one just inside the true gap may be missed. The edges' error also passes into the formation energies of charged states, and of those with a shallow or localised carrier."]}, "run_times": {"this_property": ["Our DFT code, r²SCAN single point, 6 runs: from 6 s (23 atoms, 32 k-points) to 71 s (92 atoms, 1 k-point, spin-polarised) on 4 vCPUs (Intel Xeon), summing to 3.4 min.", "Our DFT code, HSE06 single point with band energies (23 atoms, 3×3×3 k-mesh, bands at 4 k-points): 37 s on 16 vCPUs (AMD EPYC).", "Our DFT code, r²SCAN single point with band energies, 2 runs (23 atoms, 5×5×5 k-mesh): 12 s (bands at 4 k-points) and 17 s (bands at 14 k-points) on 4 vCPUs (Intel Xeon).", "Our DFT code, r²SCAN DFPT Γ-point phonons, permittivity and Born charges with their ground state (23 atoms, 32 k-points, further k-points of its own for the field's response): 49 s on 16 vCPUs (AMD EPYC).", "pydefect, finite-size charge corrections, 17 runs: 2 to 4 s each on 4 vCPUs, summing to 44 s.", "Its runs, timed or not, include those on the perfect crystal, and any on an element, but not those behind its hull of competing phases."]}}